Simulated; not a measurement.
{"formula": "Na2Mg2(C2O4)3·2H2O", "space_group": "P2_1/c", "property": "refractive index and optical absorption", "method": {"name": "r²SCAN+rVV10 by independent particles, moved to HSE06's gap, without excitons, local fields, phonons or spin–orbit coupling", "program": "dft", "known_error": "In our tests on 54 crystals with direct gaps over 1.2 eV, it missed the refractive index measured below the gap by 3% on average, while Abbe numbers were about a quarter too high, and absorption near the edge was often only half the measured."}, "notes": ["Local fields, which are strong in a molecule or a molecular ion, would lower the index most along its bonds, and can halve the birefringence, though they hardly changed a carbonate's.", "Coordinates of k are in the reciprocal axes of the conventional cell.", "The remaining notes are on the crystal's structure and ground state.", "The gap in r²SCAN+rVV10 is typically 20 to 30% too narrow, by our tests."], "structure": {"cell": {"a": 5.84, "b": 15.516, "c": 6.809, "beta": 100.51}, "sites": [["Na", "4e", 0.0342, 0.1827, 0.1913], ["Mg", "4e", 0.2312, 0.1001, 0.79], ["H", "4e", 0.3356, 0.0271, 0.1472], ["H", "4e", 0.4615, 0.1189, 0.1577], ["C", "4e", 0.0039, 0.5371, 0.076], ["C", "4e", 0.297, 0.6486, 0.7111], ["C", "4e", 0.4434, 0.7327, 0.7375], ["O", "4e", 0.08, 0.6567, 0.6712], ["O", "4e", 0.1038, 0.1045, 0.4867], ["O", "4e", 0.1155, 0.5244, 0.2492], ["O", "4e", 0.3225, 0.0859, 0.093], ["O", "4e", 0.346, 0.2241, 0.7781], ["O", "4e", 0.346, 0.6992, 0.2734], ["O", "4e", 0.4123, 0.5797, 0.7312]], "relaxed_in": "r²SCAN+rVV10", "starting_structure": "a measured one from the Crystallography Open Database"}, "values": {"refractive_index_at_long_wavelengths": 1.55, "electronic_permittivity": 2.39, "refractive_index_at_589_nm": 1.56, "refractive_index_at_589_nm_by_polarisation": {"at 8° from c": 1.48, "along b": 1.59, "nearly perpendicular to the bc plane": 1.61}, "birefringence_at_long_wavelengths": 0.125, "birefringence_at_589_nm": 0.132, "abbe_number": 53, "onset_of_direct_absorption_at_1_per_μm_eV": 5.63, "onset_above_band_gap_eV": 0.13, "onset_of_direct_absorption_at_10_per_μm_eV": 6.66, "direct_absorption_at_589_nm_per_μm": 0, "efficiency_of_an_ideal_solar_cell_0.5_μm_thick_by_direct_absorption_percent": 0.0}, "ground_state": {"method": "r²SCAN+rVV10", "program": "dft", "energy_above_hull_meV_per_atom": 72, "magnetic_order": "none"}, "notes_on_the_results": {"notes": ["Every transition is moved up by 1.34 eV, which makes the least direct gap 5.50 eV, as in HSE06. That is also its band gap, to within 0.02 eV.", "The transition across r²SCAN+rVV10's least direct gap, at a point near k = (0.08, 0, 0.19), is forbidden or nearly so: its Kane energy 2|p|²/m is under 0.01 eV. The first transition at that point whose mean Kane energy is 1 eV or more lies 1.24 eV higher.", "Some polarisation reaches 1 per μm at 5.58 eV, and at 5.67 eV all of them do, a spread of 0.09 eV. The first polarisation lies at 38° from a and the last along b, 90° apart.", "Up to 12 eV, the mean ε₂, smoothed by 0.1 eV, has peaks of 2.7 at 7.0 eV, 2.6 at 9.7 eV and 2.6 at 10.4 eV.", "The onsets share the error of HSE06's gap. In our tests on crystals other than halides to which it gave 4 to 6 eV, HSE06 missed 14 measured band gaps by 0.4 eV on average, nearly always too narrow, and 28 edges of absorption by as much, either way."]}, "run_times": {"this_property": ["HSE06 single point with band energies (56 atoms, 10 k-points, bands at 9 k-points): 44 s on 16 vCPUs (AMD EPYC).", "r²SCAN+rVV10 single point with independent-particle optics (56 atoms, 30 k-points, 292 bands, k·p interpolation between the k-points): 56 s on 16 vCPUs (AMD EPYC).", "r²SCAN+rVV10 single point with independent-particle optics (56 atoms, 30 k-points, 1 k-point for the optics, 87 empty bands): 42 s on 16 vCPUs (AMD EPYC).", "Together these used 38 vCPU-minutes."]}}